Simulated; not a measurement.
{"formula": "K3LaNd2O6", "space_group": "C2/m", "property": "relaxed structure and formation energy", "method": {"name": "r²SCAN", "program": "our DFT code", "known_error": "On compounds of trivalent lanthanides with 4f in the core in our tests, it missed measured volumes by 1.5% and five formation enthalpies by 0.1 eV per atom on average. Its competing phases and elements may have used any of our builds. Put on one zero, their energies agreed within 0.13 meV per atom in nine of ten, but about one magnetic run in fifty ended in another state."}, "notes": ["A learned potential took the relaxation's first steps, and DFT finished it. No distortion of lower symmetry was looked for, except any that an order of spins or orbitals brings, so the crystal may be unstable against one.", "The hull is built from a list of measured and predicted phases of these elements, in the same method. Most of those were relaxed by a learned potential and then loosely by DFT, which in a few left the potential's cell as it was.", "A label such as K1 counts that element's sites, in the structure's order.", "Our list of phases has no other structure of this formula, so none was compared.", "Nd is calculated as trivalent, with its 4f electrons held in the core, so their moment and levels are left out. Its PAW file is pslibrary's, regenerated with an added f projector that was set by agreement with VASP.", "Holding 4f in the core leaves false steps in formation energy from one lanthanide to the next. In our tests against measurement, and relative to La₂O₃, the sesquioxides in plain r²SCAN are bound too weakly by 0.4 eV for each Pr, 0.25 for Nd and 0.1 for Sm, and too strongly by up to 0.1 for Tb to Er and 0.2 for Tm. Gd's and Lu's, with 4f in the valence, are 0.15 and 0.2 too weak on that scale. The steps are smaller in alloys. The energy above the hull mostly cancels these steps. A frozen 4f shell overstates the lanthanides' contraction. In our r²SCAN tests against measured cells, insulators' volumes were typically 2% too large with Pr or Nd and 1 to 2% too small with Dy to Tm, against 0.5% too large with Y, La or Lu.", "The gap in r²SCAN is usually too narrow, but the 4f levels that are left out, above all Pr's and Tb's, can really lie inside a wide gap, and make the real one narrower still."], "structure": {"cell": {"a": 16.337, "b": 3.653, "c": 7.53, "beta": 105.67}, "sites": [["K", "2a", 0, 0, 0], ["K", "4i", 0.3326, 0, 0.6665], ["La", "2c", 0, 0, 0.5], ["Nd", "4i", 0.3325, 0, 0.1644], ["O", "4i", 0.1559, 0, 0.619], ["O", "4i", 0.1796, 0, 0.0525], ["O", "4i", 0.4857, 0, 0.2779]], "relaxed_in": "r²SCAN", "before_relaxation": {"source": "a calculated one from the Alexandria database", "space_group": "C2/m", "cell": {"a": 16.486, "b": 3.672, "c": 7.598, "beta": 106.02}, "sites": [["K", "2a", 0, 0, 0], ["K", "4i", 0.3325, 0, 0.6665], ["La", "2c", 0, 0, 0.5], ["Nd", "4i", 0.3324, 0, 0.1647], ["O", "4i", 0.1552, 0, 0.6198], ["O", "4i", 0.18, 0, 0.0514], ["O", "4i", 0.4854, 0, 0.2798]]}}, "values": {"formation_energy_eV_per_atom": -2.843, "energy_above_hull_meV_per_atom": 1, "band_gap_eV": 4.12, "gap_is_direct": true, "least_direct_gap_eV": 4.12, "density_g_per_cm3": 4.92, "volume_Å3_per_atom": 18.03, "magnetic_order_without_4f_moments": "none", "dimensions_of_bonding": 3, "is_polar": false, "nearest_neighbours_Å": {"Nd–O": 2.41, "La–O": 2.45, "K–O": 2.81}, "neighbours": {"K1 and K2": "6 O at 2.81 to 2.88 Å [KO₆ octahedron, angles 79 to 101°]", "La": "6 O (4 at 2.45 and 2 at 2.46 Å) [LaO₆ octahedron, angles 82 to 98°]", "Nd": "6 O (1 at 2.41 and 5 at 2.42 Å) [NdO₆ octahedron, angles 82 to 98°]", "O1": "2 Nd at 2.42 Å, 1 La at 2.46 Å and 3 K (1 at 2.81 and 2 at 2.87 Å)", "O2": "3 Nd (1 at 2.41 and 2 at 2.42 Å) and 3 K (2 at 2.84 and 1 at 2.85 Å)", "O3": "1 Nd at 2.42 Å, 2 La at 2.45 Å and 3 K (2 at 2.83 and 1 at 2.88 Å)"}, "shortest_distances_of_other_pairs_Å": {"Nd–Nd": 3.62, "K–K": 3.64, "La–La": 3.65, "La–Nd": 3.67, "K–Nd": 3.75, "K–La": 3.77}, "lowest_mixture_of_other_formulas": [{"formula": "KNdO2", "space_group": "R-3m", "share_of_atoms": 0.667, "formation_energy_eV_per_atom": -2.833, "structure_is_from": "the Materials Project"}, {"formula": "KLaO2", "space_group": "R-3m", "share_of_atoms": 0.333, "formation_energy_eV_per_atom": -2.865, "structure_is_from": "the Materials Project"}], "energy_above_that_mixture_meV_per_atom": 1}, "notes_on_the_results": {"notes": ["Through its 6 O, La shares edges with 2 La and 4 Nd. Through its 6 O, Nd shares edges with 2 La and 4 Nd. That count leaves out K.", "The formation energy is relative to bcc K, double hcp La, double hcp Nd and O₂ molecules.", "No moments survive from a start with parallel spins.", "The band gap is direct, at the zone-boundary point k = (0.5, 0.5, 0). The conduction bands are as low at the zone-boundary point k = (1, 0, 0), to within 0.01 eV. Here k is in the reciprocal axes of the conventional cell."]}, "run_times": {"relaxation_and_ground_state": ["The learned potential PET-OMat, first guess at the structure, which DFT may not use (12 atoms): 11 s on 4 vCPUs (AMD EPYC).", "Our DFT code, r²SCAN single point, 2 runs (12 atoms): 20 s (60 k-points, spin-polarised) and 25 s (200 k-points) on 4 vCPUs (Intel Xeon).", "Our DFT code, r²SCAN relaxation (12 atoms, 60 k-points, 6 steps): 8 s on 16 vCPUs (Intel Xeon).", "Our DFT code, r²SCAN single point with band energies (12 atoms, 60 k-points, bands at 105 k-points): 9 s on 16 vCPUs (Intel Xeon).", "Our DFT code, r²SCAN single point with band energies (12 atoms, 60 k-points, bands at 12 k-points): 12 s on 4 vCPUs (Intel Xeon).", "Together these used 9.1 vCPU-minutes."]}}